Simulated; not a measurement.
{"formula": "LuAgO2", "space_group": "R-3m", "property": "Seebeck coefficient against doping and temperature", "of": {"carriers": "electrons"}, "method": {"name": "Boltzmann equation at a constant relaxation time, on r²SCAN's bands with spin–orbit coupling", "program": "The DFT code and BoltzTraP2 26.3.1", "known_error": "In our only tests with gaps over 1 eV in r²SCAN, on three oxides and TiCoSb, whose gaps reach 2.2 eV, it fell short of all 14 measured coefficients, typically by a third."}, "notes": ["BoltzTraP2 interpolated the bands from 387 k-points that symmetry leaves distinct, and misses further points near the edges by about 1 meV.", "Each mass is that of one parabolic band with as many electrons and the same conductivity or Seebeck coefficient.", "The values without an axis are for grains of all orientations side by side.", "While one sign of carrier conducts, the coefficient depends on how the relaxation time changes with energy, and not on its length. The second set of values has scattering in proportion to the density of states, which in doped crystals missed measurements by more, nearly always falling short, and sometimes had the wrong sign.", "The highest power factor is sought among the dopings of 10¹⁷ to 10²¹ per cm³ that give the coefficient the carriers' own sign, and leave the Fermi level within 0.5 eV of the gap.", "Doping only moves the Fermi level in the static crystal's bands, which is crude at 10²¹ per cm³. Phonon drag and polarons are left out, and whether the crystal can be so doped or so heated isn't calculated.", "The remaining notes are on the crystal's structure and ground state.", "r²SCAN puts Cu's and Ag's filled d levels too high, so such a compound's gap is typically 0.8 to 1.5 eV too narrow, and can close."], "structure": {"cell": {"a": 3.4, "c": 18.7}, "sites": [["Ag", "3a", 0, 0, 0], ["Lu", "3b", 0, 0, 0.5], ["O", "6c", 0, 0, 0.1106]], "relaxed_in": "r²SCAN", "starting_structure": "a calculated one from the Materials Project"}, "values": {"net_doping_per_cm3": [1e+18, 1e+19, 1e+20, 1e+21], "seebeck_coefficient_microvolt_per_K": {"300 K": [-425, -233, -81, -20], "600 K": [-518, -322, -144, -41], "900 K": [-573, -376, -190, -63]}, "seebeck_coefficient_with_scattering_by_density_of_states_microvolt_per_K": {"300 K": [-373, -186, -50, -2], "600 K": [-463, -268, -97, -4], "900 K": [-515, -318, -135, -9]}, "seebeck_coefficient_by_axis_microvolt_per_K": {"a": {"300 K": [-424, -232, -80, -19], "600 K": [-515, -319, -141, -39], "900 K": [-570, -373, -187, -63]}, "c": {"300 K": [-426, -234, -82, -21], "600 K": [-519, -323, -146, -42], "900 K": [-576, -378, -192, -62]}}, "conductivity_over_relaxation_time_1e18_per_ohm_m_s": {"300 K": [0.051, 0.51, 4.8, 34], "600 K": [0.048, 0.48, 4.6, 33], "900 K": [0.045, 0.45, 4.3, 32]}, "conductivity_over_relaxation_time_by_axis_1e18_per_ohm_m_s": {"a": {"300 K": [0.034, 0.33, 3.1, 20], "600 K": [0.031, 0.31, 2.9, 20], "900 K": [0.029, 0.29, 2.7, 19]}, "c": {"300 K": [0.087, 0.86, 8.2, 61], "600 K": [0.083, 0.82, 7.9, 59], "900 K": [0.078, 0.78, 7.5, 57]}}, "fermi_level_above_the_conduction_band_bottom_eV": {"300 K": [-0.06, 0.0, 0.12, 0.49], "600 K": [-0.18, -0.06, 0.1, 0.48], "900 K": [-0.32, -0.14, 0.07, 0.46]}, "conductivity_mass_in_electron_masses": {"300 K": [0.55, 0.55, 0.59, 0.84], "600 K": [0.58, 0.58, 0.61, 0.85], "900 K": [0.62, 0.62, 0.65, 0.89]}, "seebeck_mass_in_electron_masses": {"300 K": [0.59, 0.59, 0.61, 0.68], "600 K": [0.6, 0.6, 0.62, 0.68], "900 K": [0.62, 0.62, 0.63, 0.71]}, "highest_power_factor_over_relaxation_time_1e10_W_per_m_K2_s": {"300 K": 3.5, "600 K": 9.5, "900 K": 17}, "doping_at_that_power_factor_per_cm3": {"300 K": 4e+19, "600 K": 1e+20, "900 K": 2e+20}, "seebeck_coefficient_at_that_power_factor_microvolt_per_K": {"300 K": -132, "600 K": -134, "900 K": -139}, "gap_of_these_bands_eV": 2.43}, "ground_state": {"method": "r²SCAN", "program": "dft", "energy_above_hull_meV_per_atom": 0, "magnetic_order": "none"}, "notes_on_the_results": {"notes": ["The bands have a gap of 2.43 eV, against a gap of 2.48 eV without spin–orbit coupling.", "Within 0.3 eV of their bottom, the conduction bands have minima at Γ (one valley)."]}, "run_times": {"this_property": ["r²SCAN+SOC single point with band energies (4 atoms, 196 k-points, bands at 80 k-points): 11 s on 4 vCPUs (AMD EPYC).", "r²SCAN+SOC single point with band energies, 2 runs (4 atoms, 196 k-points): 9 s (bands at 169 k-points) and 9 s (bands at 178 k-points) on 16 vCPUs (AMD EPYC).", "BoltzTraP2, band interpolation and Boltzmann transport (4 atoms, 4 bands, 387 irreducible k-points): 8 s on 4 vCPUs (Intel Xeon).", "BoltzTraP2, band interpolation and search for valleys (4 atoms, 4 bands, 387 irreducible k-points): 5 s on 4 vCPUs (Intel Xeon).", "Together these used 6.4 vCPU-minutes."]}}